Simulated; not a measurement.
{"formula": "ZrFeP", "space_group": "P4/nmm", "property": "magnetic ordering temperature, exchange couplings and magnons", "method": {"name": "r²SCAN linear response, with a classical Monte Carlo", "program": "The DFT code and UppASD 6.0.2"}, "notes": ["The spins are turned slightly, with all the electrons free to relax, and the energy is mapped on E = −Σ J e·e over pairs of unit vectors, so a positive J favours parallel spins.", "The Curie–Weiss temperature is much rougher than an ordering temperature, and can have the wrong sign where couplings compete.", "A coupling's neighbours are the number of such pairs that an atom of its first site has, on average.", "The remaining notes are on the crystal's structure and ground state.", "r²SCAN puts the magnetic metals Cr, Fe and Co too low in energy beside many of their compounds, so one that has been made can seem unstable, most of all where that element is among its competing phases.", "In square sheets of Fe in tetrahedra, r²SCAN gives moments that are too large, and often a gap. Real crystals with such sheets are mostly metals, with smaller moments or, as in FeSe and LiFeAs, no magnetic order.", "r²SCAN can give a metal moments that are too large, or that the real one lacks, and can choose the wrong order."], "caution": "Some of these results are doubtful; see the notes after them.", "structure": {"origin_choice": 2, "cell": {"a": 3.622, "c": 6.759}, "sites": [["Zr", "2c", 0.25, 0.25, 0.3532], ["Fe", "2a", 0.75, 0.25, 0], ["P", "2c", 0.25, 0.25, 0.7614]], "relaxed_in": "r²SCAN", "starting_structure": "a calculated one from the Alexandria database"}, "values": {"neel_temperature_K": 1390, "mean_field_temperature_K": 2250, "curie_weiss_temperature_K": 2060, "model_keeps_the_order": true, "magnon_bandwidth_meV": 860, "fastest_magnon_speed_km_per_s": 27, "mean_spins_with_what_they_induce_μB": {"Fe": 2.36}, "chief_couplings": [{"pair": "Fe–Fe", "distance_Å": 2.56, "neighbours": 4, "spins": "parallel", "J_meV": 126.8}, {"pair": "Fe–Fe", "distance_Å": 3.62, "neighbours": 4, "spins": "parallel", "J_meV": 12.6}, {"pair": "Fe–Fe", "distance_Å": 7.23, "neighbours": 8, "spins": "opposed", "J_meV": -4.5}]}, "ground_state": {"method": "r²SCAN", "program": "dft", "energy_above_hull_meV_per_atom": 8, "magnetic_order": "antiferromagnetic"}, "notes_on_the_results": {"notes": ["In this calculation it is a metal. The moment on Zr (0.15 μB) counts as induced, and not as a spin. Induced moments are by Hirshfeld's partitioning.", "All of one atom's couplings add up to: Fe +582 meV. In such a sum each counts as positive where it favours this order. The model fades them out between 12 and 24 Å, and each sum is of the faded ones, though the chief couplings are given whole. In the model, parallel spins lie 25 meV per spin above this order, with the structure held.", "In the model this order is stable against every small turn, so no spiral, canting or other order lies lower.", "The magnons are from linear spin-wave theory without anisotropy. The higher magnons would be broadened by the electrons' spin flips.", "The response is on a k-mesh of 648 points, with a smearing of 0.1 eV.", "A metal's distant couplings converge slowly. In our test on 142 metals of up to 16 atoms, by the force theorem, a k-mesh 1.5 times as fine, with the couplings faded out by 36 Å, changed the mean-field temperature by a median 1%. It changed those stiffnesses and magnon speeds that we would give as values by a median 3%, and one in ten by over 14%, and it reversed the order's stability against small turns in 9 of the metals."]}, "run_times": {"this_property": ["r²SCAN single point (12 atoms, 98 k-points, spin-polarised, light settings): 10 s on 4 vCPUs (Intel Xeon).", "r²SCAN single point with exchange couplings (12 atoms, 648 k-points, spin-polarised): 10 min on 8 vCPUs (Intel Xeon).", "UppASD, classical Heisenberg Monte Carlo temperature scan with the model's ground state and spin waves (4 spins and 2,612 couplings per cell, supercells of some thousands of spins): 5.2 min on 4 vCPUs (AMD EPYC).", "Together these used 1.7 vCPU-hours."]}}